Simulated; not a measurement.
{"formula": "HgCd2Te3", "space_group": "Cc", "property": "surface energy and band edges", "of": {"face": "(3 3 -1)", "terminations": ["HgCd2Te3, with HgCd2Te3 at 2.30 Å beneath it as cut", "HgCd2Te3, with HgCd2Te3 at 2.31 Å beneath it as cut"]}, "method": {"name": "r²SCAN+rVV10 on a slab, with HSE06 for the band edges that are marked so", "program": "dft", "known_error": "In our tests on ten faces, ionisation energies were on average 0.4 eV off in HSE06 and 0.8 in r²SCAN, and up to 1.1 and 1.7 too low (MgO), and seven faces' affinities 0.3 and 0.4 eV off on average, and up to 0.9 and 1.2; the surface energy is untested."}, "notes": ["The cut breaks 4.4 Cd–Te (2.82 Å) and 2.2 Hg–Te (2.83 Å) bonds per nm², for the two new faces together.", "The slab's two sides differ, so its energy and stress are their means, and any pair of numbers is in the order of the terminations.", "The slab is bare and stoichiometric. A learned potential (PET-OMat) chose its cut and starting positions, from which r²SCAN+rVV10 relaxed it, with its middle held. A reconstruction may have been missed.", "The remaining notes are on the crystal's structure and ground state.", "The ground state's two gaps alone don't show whether spin–orbit coupling has inverted the bands.", "Without spin–orbit coupling, a narrow gap in r²SCAN+rVV10 of a compound of Sb, Te, Hg or Tl can be too wide as well as too narrow.", "With spin–orbit coupling a gap in r²SCAN+rVV10 is usually too narrow, unless the bands are inverted, so it needn't be nearer the real one than the gap without."], "caution": "Some of these results are doubtful; see the notes after them.", "values": {"mean_surface_energy_J_per_m2": 0.33, "ionisation_energy_eV": [5.35, 5.35], "electron_affinity_eV": [4.75, 4.74], "ionisation_energy_hse06_eV": [5.57, 5.56], "electron_affinity_hse06_eV": [4.56, 4.55], "mean_tensile_surface_stress_averaged_over_directions_N_per_m": 0.3, "outer_atoms_move_out_from_slab_middle_A": [{"Te": 0.24, "Cd": -0.61, "Hg": -0.63}, {"Te": 0.24, "Cd": -0.61, "Hg": -0.62}]}, "structure": {"cell": {"a": 7.985, "b": 13.828, "c": 7.989, "beta": 109.52}, "sites": [["Hg", "4a", 0, 0.0832, 0], ["Cd", "4a", -0.0007, 0.4168, 0.0005], ["Cd", "4a", 0.0005, 0.25, 0.5005], ["Te", "4a", 0.3751, 0.2497, 0.6261], ["Te", "4a", 0.3744, 0.4164, 0.1247], ["Te", "4a", 0.3759, 0.0835, 0.126]], "relaxed_in": "r²SCAN+rVV10", "starting_structure": "a calculated one from the Alexandria database", "slab": {"atoms": 96, "thickness_A": 18.4, "surface_cell": {"a": 7.98, "b": 22.59, "gamma": 90.0}}}, "ground_state": {"method": "r²SCAN+rVV10", "program": "dft", "energy_above_hull_meV_per_atom": 4, "magnetic_order": "none"}, "notes_on_the_results": {"notes": ["The values leave out spin–orbit coupling, which takes the crystal's gap from 0.61 to 0.35 eV, and can move both band edges. If it inverts the bands, the real face may have states that cross the gap."]}, "run_times": {"this_property": ["The learned potential PET-OMat, first guess at the structure, which DFT may not use (12 atoms): 16 s on 4 vCPUs (Intel Xeon).", "The learned potential PET-OMat, screening and relaxations of candidate slabs, 4 runs (at most 128 atoms): from 45 s (1 face) to 3.0 min (15 faces) on 16 vCPUs, summing to 5.6 min.", "r²SCAN+rVV10 relaxation in a fixed cell (24 atoms, 9 k-points, cell with vacuum, 6 steps): 3.1 min on 4 vCPUs (Intel Xeon 6975P-C).", "r²SCAN+rVV10 single point, 4 runs: from 65 s (12 atoms, 80 k-points) to 2.3 min (24 atoms, 16 k-points, cell with vacuum) on 4 vCPUs (Intel Xeon), summing to 7.0 min.", "r²SCAN+rVV10 relaxation in a fixed cell (36 atoms, 9 k-points, cell with vacuum, 5 steps): 5 s on one H100 GPU.", "r²SCAN+rVV10 relaxation in a fixed cell, 4 runs (cell with vacuum): from 43 s (60 atoms, 3 k-points, 4 steps) to 8.6 min (96 atoms, 3 k-points, 5 steps) on 16 vCPUs, summing to 12 min.", "r²SCAN+rVV10 single point (36 atoms, 16 k-points, cell with vacuum): 4 s on one H100 GPU.", "r²SCAN+rVV10 single point, 15 runs: from 14 s (12 atoms, 96 k-points) to 3.8 min (60 atoms, 8 k-points, cell with vacuum) on 16 vCPUs, summing to 24 min.", "r²SCAN+rVV10 single point with band energies, 3 runs (cell with vacuum): from 61 s (36 atoms, 16 k-points, bands at 20 k-points) to 4.4 min (96 atoms, 8 k-points, bands at 11 k-points) on 16 vCPUs (AMD EPYC), summing to 9.8 min.", "r²SCAN+rVV10 single point with band energies, 2 runs (12 atoms, bands at 1 k-point): 21 s (60 k-points) and 48 s (36 k-points) on 4 vCPUs (Intel Xeon).", "HSE06 single point with band energies (12 atoms, 36 k-points, bands at 1 k-point): 51 s on 32 vCPUs (Intel Xeon).", "HSE06 single point, 3 runs (cell with vacuum): from 75 s (24 atoms, 9 k-points) to 10 min (60 atoms, 3 k-points) on 16 vCPUs, summing to 19 min.", "Together these used 20 vCPU-hours and 10 s of an H100.", "These runs were for 5 cuts of its faces together."]}}